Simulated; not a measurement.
{"formula": "Y6Rh5Pt", "space_group": "Cmmm", "property": "Bader charges", "method": {"name": "r²SCAN, with Bader's analysis of the density", "program": "our DFT code", "known_error": "In our tests on over 100 crystals, our DFT code's and VASP's mean charges of an element differed by 0.01 e in the median, and by about 0.3 e at most, in perchlorates, where our DFT code's match a calculation with all the electrons."}, "notes": ["Sites are numbered by element in the order of the structure's list, and are given only where an element's atoms differ by 0.05 e or more.", "A Bader charge is not an oxidation state: in a salt it's usually smaller, and in an alloy it also counts how the atoms share the space.", "Our own script averages the atoms' charges, and gives any maximum of the density on a bond between two like atoms of a non-metal or metalloid to those atoms.", "Electrons between the atoms, as in an electride, count as an atom's unless the density has a maximum there.", "The values leave out spin–orbit coupling."], "structure": {"cell": {"a": 4.857, "b": 14.57, "c": 6.827}, "sites": [["Y", "4k", 0, 0, 0.2487], ["Y", "8n", 0, 0.3326, 0.2497], ["Rh", "2b", 0.5, 0, 0], ["Rh", "4i", 0, 0.1662, 0], ["Rh", "4j", 0, 0.1683, 0.5], ["Pt", "2c", 0.5, 0, 0.5]], "relaxed_in": "r²SCAN", "starting_structure": "a calculated one from the Alexandria database"}, "values": {"mean_charges_e": {"Y": 1.64, "Rh": -1.59, "Pt": -1.85}, "charges_of_unlike_sites_e": {"Rh1": -1.57, "Rh2": -1.64, "Rh3": -1.57}, "mean_basin_volumes_Å3": {"Y": 14.5, "Rh": 25.4, "Pt": 27.6}}, "ground_state": {"method": "r²SCAN", "program": "our DFT code", "energy_above_hull_meV_per_atom": 14, "magnetic_order": "none"}, "run_times": {"this_property": ["Our DFT code, r²SCAN single point with Bader charges (12 atoms, 420 k-points): 18 s on 16 vCPUs (AMD EPYC)."]}}